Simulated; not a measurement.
{"formula": "Cs2HgI", "space_group": "Cmcm", "property": "optical response and colour of a metal", "method": {"name": "r²SCAN+rVV10", "program": "dft", "known_error": "In our tests on 21 metals, its reflectance near 633 nm missed the measured one by 4 percentage points in the median, but by 19 to 28 in copper, TiN and AuAl₂, and in an earlier test by 38 in VN."}, "notes": ["The spectrum is that of independent particles, without local fields or spin–orbit coupling. The free electrons' damping isn't calculated, but taken as 0.1 eV. The transitions between bands are smeared by 0.1 eV, and their lifetimes, which would smooth peaks and dips, are left out.", "A reflectance is a flat surface's at normal incidence, and the colour is that of its mirror reflection in daylight. They and ε are means over polarisations. The film is free-standing and has that mean ε, and the sunlight is AM1.5G. The sphere is far smaller than the wavelength, and a value for a range is a mean over photon energy. The dip is the lowest clear local minimum from 390 to 750 nm, and its place is only rough.", "The lowest plasmon is taken as the first energy at which ε₁ rises through zero with an ε₂ under 2, or under 5 if that zero is sharp. The strongest peak of energy loss can lie far higher."], "values": {"unscreened_plasma_energy_of_free_electrons_eV": 2.27, "least_unscreened_plasma_energy_over_polarisations_eV": 0.3, "polarisation_of_plasmon_and_onset": "along c", "lowest_plasmon_eV": 1.88, "interband_onset_eV": null, "width_of_clear_window_above_plasmon_eV": 1.17, "reflectance_percent": {"450 nm": 8, "550 nm": 9, "633 nm": 12, "650 nm": 13}, "permittivity_at_633_nm": {"ε1": 1.9, "ε2": 1.9}, "dip_in_reflectance": {"wavelength_nm": 500, "reflectance_percent": 5}, "interband_ε2": {"0.5 eV": 1.0, "0.75 eV": 1.4, "1 eV": 2.4, "1.25 eV": 2.9, "1.5 eV": 2.3, "2 eV": 1.9, "3 eV": 0.6, "5 eV": 1.7}, "colour_CIELAB": {"L*": 35, "a*": 8, "b*": 4, "C*": 9}, "sunlight_absorbed_by_an_opaque_piece_percent": 75, "daylight_through_a_10_nm_film_percent": 85, "width_of_hyperbolic_range_eV": 1.04, "absorption_of_a_small_sphere_in_water_um2_per_um3": {"400 to 700 nm": 7.6, "700 to 1350 nm": 21}, "mean_interband_ε2_from_800_to_2500_nm": 2.1}, "structure": {"cell": {"a": 5.513, "b": 29.52, "c": 5.177}, "sites": [["Cs", "4c", 0, 0.0649, 0.25], ["Cs", "4c", 0, 0.3218, 0.25], ["Hg", "4c", 0, 0.473, 0.25], ["I", "4c", 0, 0.193, 0.25]], "relaxed_in": "r²SCAN+rVV10", "starting_structure": "a calculated one from the Alexandria database"}, "ground_state": {"method": "r²SCAN+rVV10", "program": "dft", "energy_above_hull_meV_per_atom": 58, "magnetic_order": "none"}, "notes_on_the_results": {"notes": ["The free electrons' plasma energy is 2.27 eV (2.2 along a, 0.3 along b and 3.2 along c). The plasmon is given for light polarised along c, where the crystal conducts best. With the transitions between bands, the lowest plasmon lies at 1.88 eV, where that polarisation's ε₁ rises through zero and ε₂, with the free electrons' part, is 0.86. By axis, the lowest plasmons are: 1.65 eV (a zero at 1.15 eV is too damped) along a, none under 8 eV along b and 1.88 eV along c.", "Up to 8 eV, the mean ε₂ of the transitions between bands has local peaks of 2.9 at 1.3 eV, 3.0 at 3.3 eV, 2.1 at 4.1 eV and 2.8 at 5.4 eV. For light polarised along c, the ε₂ of the transitions between bands is already over 1 at 0.3 eV, the lowest energy that is looked at, so no onset is given. But it falls under 1 higher up. Counting only energies below 5 eV, it stays there longest from 1.63 eV, and that stretch ends at 3.06 eV. It stays under 1 from the plasmon up to 3.06 eV, which is a clear window of 1.17 eV.", "At 633 nm, by axis, ε is 1.3 + 0.75i along a, 4.1 + 4.3i along b and 0.26 + 0.76i along c. Depending on the polarisation, it reflects 3% along a, 21% along b and 11% along c, a contrast of 19 points by the unrounded values.", "Between 0.5 and 5 eV, a small sphere of it in water absorbs with its most prominent peak at 1.32 eV, where its cross-section for each volume is 34 μm² per μm³ and ε is −3.1 + 1.7i for the polarisation that absorbs most. The sphere's plasmon needs ε₁ near −3.5 and a small ε₂.", "From 0.3 eV, the lowest energy that is looked at, to 1.34 eV the crystal is hyperbolic: ε₁ is negative for one polarisation and positive for another, and in both larger in size than ε₂. The loss matters least at 0.56 eV, where ε is −11 + 2.9i along a, 6.6 + 1.6i along b and −29 + 7.2i along c. Its upper end is set by the positive ε₁, and just beyond it ε is 4.8 + 4.9i along b."]}, "run_times": {"this_property": ["r²SCAN+rVV10 single point with independent-particle optics (8 atoms, 144 k-points, 72-point k-mesh for the optics, 164 bands, k·p interpolation between the k-points): 2.9 min on 4 vCPUs (Intel Xeon)."]}}